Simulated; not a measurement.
{"formula": "Tl4CeU3S12", "space_group": "Im-3m", "property": "electric field gradients and quadrupole couplings", "method": {"name": "r²SCAN+rVV10", "program": "dft", "known_error": "In our tests on 74 crystals, none a known magnet or with a U, 83 quadrupole couplings lay typically 10% from the measured ones, but small ones can be far off, and in four salts with nearly degenerate d orbitals Fe's Mössbauer splittings were mostly 1.6 to 3 times too large."}, "notes": ["The gradients are for atoms at rest. Vzz is the tensor's principal value of largest size. A coupling is the size of eQVzz/h, for the isotope's tabulated quadrupole moment Q (Stone, IAEA, INDC(NDS)-0833, 2021). A site's number counts its element's sites in the structure's order.", "Spin–orbit coupling is left out, which can move the gradients at and beside Tl, Ce and U. In our tests it moved some heavy elements' by next to nothing, and Bi's in Bi₂Se₃ by over half.", "We haven't compared a gradient at Tl with measurement, so the known error doesn't cover it.", "The remaining notes are on the crystal's structure and ground state.", "r²SCAN leaves the 4f electron of trivalent Ce at the Fermi level, which can make an insulator a metal. A partly filled 4f shell has several states in r²SCAN, and a calculation can end in one that is up to 0.1 eV per atom above the lowest.", "A partly filled 5f shell has several states in r²SCAN, and a calculation can end in one that is up to 0.1 eV per atom above the lowest, with another gap and another ranking of the magnetic orders.", "The ground state's moments on uranium are the spins alone, without the orbital moments that spin–orbit coupling brings. The real moments on uranium, and their order, may be quite different, or they may vanish.", "r²SCAN puts the filled 5f levels of uranium too high and the empty ones too low, so the real gap may be much wider than r²SCAN's.", "The ground state's band edges weren't searched for again with spin–orbit coupling, so its gap with that may be too wide. The ground state's two gaps alone don't show whether spin–orbit coupling has inverted the bands.", "With spin–orbit coupling a gap in r²SCAN+rVV10 is usually too narrow, unless the bands are inverted, so it needn't be nearer the real one than the gap without.", "r²SCAN+rVV10 can choose the wrong magnetic order, or give one to a crystal that really has none."], "caution": "Some of these results are doubtful; see the notes after them.", "structure": {"cell": {"a": 10.358}, "sites": [["Tl", "8c", 0.25, 0.25, 0.25], ["Ce", "2a", 0, 0, 0], ["U", "6b", 0, 0.5, 0.5], ["S", "12d", 0.25, 0, 0.5], ["S", "12e", 0.2568, 0, 0]], "relaxed_in": "r²SCAN+rVV10", "starting_structure": "a calculated one from the Alexandria database"}, "values": {"sites": {"Tl": {"Vzz_1e21_V_per_m2": 0.85, "asymmetry": 0.01}, "Ce": {"Vzz_1e21_V_per_m2": null}, "U": {"Vzz_1e21_V_per_m2": null}, "S1": {"Vzz_1e21_V_per_m2": -0.99, "asymmetry": 0.0, "Vzz_axis": "along ⟨100⟩ (towards a neighbouring U)", "isotope": "33S", "quadrupole_coupling_size_MHz": 1.67, "highest_NQR_line_MHz": 0.833}, "S2": {"Vzz_1e21_V_per_m2": -1.93, "asymmetry": 0.12, "Vzz_axis": "along ⟨100⟩ (along its bonds to Ce and U)", "isotope": "33S", "quadrupole_coupling_size_MHz": 3.23, "highest_NQR_line_MHz": 1.62}}}, "ground_state": {"method": "r²SCAN+rVV10", "program": "dft", "energy_above_hull_meV_per_atom": 106, "magnetic_order": "antiferromagnetic"}, "notes_on_the_results": {"notes": ["In 10²¹ V/m², Vzz comes out as +4.12 (asymmetry 0.00) at Ce and −12.2 (asymmetry 0.86) at U. That isn't given as a value, since the f shell may be partly filled, and this calculation can't be relied on for which of its orbitals are filled.", "By Löwdin's projections, S1's p orbital along the axis of Vzz holds 1.42 electrons, and the two across it 1.52 each on average; S2's p orbital along the axis of Vzz holds 1.43 electrons, and the two across it 1.53 each on average. These counts move charge from anions to cations, so they compare only between sites with like neighbours, and to about 0.03 electron. In our tests an imbalance of under 0.2 electron followed the gradient poorly.", "The gradients are those of the magnetic state, whose order, uneven filling of the orbitals or slight distortion can give a site a gradient or an asymmetry that the structure's symmetry forbids. Where it makes a site's atoms differ, the largest is given. Vzz runs from −0.99 to −0.72 at S1, from −1.93 to −1.36 at S2 and from −12.2 to −5.4 at U. An NQR line leaves out the hyperfine field of that order, which would split it.", "Where the asymmetry is near 1, Vzz's sign and axis say little.", "The remaining notes are on the crystal's structure and ground state.", "A distortion to a lower symmetry shifts atoms by up to 0.04 Å, which is averaged out in the structure that is given.", "Its Ce comes out tetravalent, with no moment, which is doubtful in a compound without N, O, F or Cl: in our tests Ce was trivalent in all 30 such compounds that had a gap and a measured structure, though most of their formulas ask for that. So the real crystal, if it exists, may have moments on Ce, and then a narrower gap or none, whatever the method's usual error."]}, "run_times": {"this_property": ["r²SCAN+rVV10 single point with electric field gradients (40 atoms, 36 k-points, spin-polarised): 2.8 min on 16 vCPUs (Intel Xeon).", "r²SCAN+rVV10 single point (40 atoms, 36 k-points, spin-polarised): 3.2 min on 16 vCPUs (Intel Xeon).", "Together these used 96 vCPU-minutes."]}}